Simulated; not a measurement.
{"series": "Ions by the loss of X from Al(SMe)X2, in the gas", "what_changes": "the ligand X", "about": "These values are gathered from the members' own records, and the series may have further members that aren't given here. A pair of members is compared in the methods that have both. The methods disagree on it if two put it in opposite orders, each by more than any stated margin, and it's otherwise too close to tell if one is within that margin. Signs are counted likewise. A percentage is null where the mean size is within the margin. Agreement between methods doesn't show that they're right.", "quantities": [{"quantity": "the threshold at 0 K of dissociative attachment, with the electron on what is lost, in eV", "methods_and_checks": ["A threshold is the least energy that an electron has to bring for the parts at rest, with no barrier or resonance calculated, and a negative one means that the step gives out energy. Single points in PySCF, in a triple-zeta basis with diffuse functions (quadruple zeta for CCSD(T)), on ωB97X-D3(BJ) structures, with a shared spin–orbit shift and, unless the value is vertical, zero-point energy. A member may never have been made. Each ion has the lowest form that any start reached. Other isomers weren't searched for, and may lie lower. Thresholds of attachment aren't checked against measurements."], "members": [{"member": "e⁻ + AlH2(SMe) → AlH(SMe) + H⁻ (X = H)", "ωB97M-V": 2.87, "PBE0-D3(BJ)": 2.77, "r²SCAN-D4": 2.71, "B2GP-PLYP-D3(BJ)": 2.97, "CCSD(T)": 2.85}, {"member": "e⁻ + AlMe2(SMe) → AlMe(SMe) + CH3⁻ (X = Me)", "ωB97M-V": 3.55, "PBE0-D3(BJ)": 3.41, "r²SCAN-D4": 3.34, "B2GP-PLYP-D3(BJ)": 3.45, "CCSD(T)": 3.45}, {"member": "e⁻ + AlCl2(SMe) → AlCl(SMe) + Cl⁻ (X = Cl)", "ωB97M-V": 1.49, "PBE0-D3(BJ)": 1.35, "r²SCAN-D4": 1.34, "B2GP-PLYP-D3(BJ)": 1.43, "CCSD(T)": 1.49}], "agreement": {"margin": 0.05, "all methods": {"on_each_member's_sign": {"agree": 3, "disagree": 0}, "on_each_pair's_order": {"agree": 3, "disagree": 0}}, "PBE0-D3(BJ) against ωB97M-V": {"on_each_member's_sign": {"agree": 3, "disagree": 0}, "on_each_pair's_order": {"agree": 3, "disagree": 0}, "mean_difference": -0.127, "mean_absolute_difference_as_percent_of_the_mean_size": 4.8, "mean_absolute_difference_in_changes_between_members_as_percent_of_their_mean_size": 1.9}, "r²SCAN-D4 against ωB97M-V": {"on_each_member's_sign": {"agree": 3, "disagree": 0}, "on_each_pair's_order": {"agree": 3, "disagree": 0}, "mean_difference": -0.173, "mean_absolute_difference_as_percent_of_the_mean_size": 6.6, "mean_absolute_difference_in_changes_between_members_as_percent_of_their_mean_size": 2.9}, "B2GP-PLYP-D3(BJ) against ωB97M-V": {"on_each_member's_sign": {"agree": 3, "disagree": 0}, "on_each_pair's_order": {"agree": 3, "disagree": 0}, "mean_difference": -0.02, "mean_absolute_difference_as_percent_of_the_mean_size": 3.3, "mean_absolute_difference_in_changes_between_members_as_percent_of_their_mean_size": 9.7}, "CCSD(T) against ωB97M-V": {"on_each_member's_sign": {"agree": 3, "disagree": 0}, "on_each_pair's_order": {"agree": 3, "disagree": 0}, "mean_difference": -0.04, "mean_absolute_difference_as_percent_of_the_mean_size": 1.5, "mean_absolute_difference_in_changes_between_members_as_percent_of_their_mean_size": 4.9}}}, {"quantity": "the threshold at 0 K of dissociative ionisation, in eV", "methods_and_checks": ["A threshold is the least energy that an electron has to bring for the parts at rest, with no barrier or resonance calculated, and a negative one means that the step gives out energy. Single points in PySCF, in a triple-zeta basis with diffuse functions (quadruple zeta for CCSD(T)), on ωB97X-D3(BJ) structures, with a shared spin–orbit shift and, unless the value is vertical, zero-point energy. A member may never have been made. Each ion has the lowest form that any start reached. Other isomers weren't searched for, and may lie lower. The check that follows covers only the members that are marked as within it. On 16 measured thresholds of dissociative ionisation (of halomethanes, three hydrides and three carbonyls), ωB97M-V is off by a mean of 0.25 eV (2.1%), which passes the limit of 3% that was set beforehand, as do its trends."], "members": [{"member": "e⁻ + AlH2(SMe) → AlH(SMe)⁺ + H + 2 e⁻ (X = H)", "ωB97M-V": 10.42, "PBE0-D3(BJ)": 10.35, "r²SCAN-D4": 10.44, "B2GP-PLYP-D3(BJ)": 10.34, "CCSD(T)": 10.49}, {"member": "e⁻ + AlMe2(SMe) → AlMe(SMe)⁺ + CH3 + 2 e⁻ (X = Me)", "ωB97M-V": 9.96, "PBE0-D3(BJ)": 9.9, "r²SCAN-D4": 9.82, "B2GP-PLYP-D3(BJ)": 9.86, "CCSD(T)": 10.02}, {"member": "e⁻ + AlCl2(SMe) → AlCl(SMe)⁺ + Cl + 2 e⁻ (X = Cl)", "ωB97M-V": 12.21, "PBE0-D3(BJ)": 12.19, "r²SCAN-D4": 12.27, "B2GP-PLYP-D3(BJ)": 12.15, "CCSD(T)": 12.26}], "agreement": {"margin": 0.05, "all methods": {"on_each_member's_sign": {"agree": 3, "disagree": 0}, "on_each_pair's_order": {"agree": 3, "disagree": 0}}, "PBE0-D3(BJ) against ωB97M-V": {"on_each_member's_sign": {"agree": 3, "disagree": 0}, "on_each_pair's_order": {"agree": 3, "disagree": 0}, "mean_difference": -0.05, "mean_absolute_difference_as_percent_of_the_mean_size": 0.5, "mean_absolute_difference_in_changes_between_members_as_percent_of_their_mean_size": 2.2}, "r²SCAN-D4 against ωB97M-V": {"on_each_member's_sign": {"agree": 3, "disagree": 0}, "on_each_pair's_order": {"agree": 3, "disagree": 0}, "mean_difference": -0.02, "mean_absolute_difference_as_percent_of_the_mean_size": 0.7, "mean_absolute_difference_in_changes_between_members_as_percent_of_their_mean_size": 8.9}, "B2GP-PLYP-D3(BJ) against ωB97M-V": {"on_each_member's_sign": {"agree": 3, "disagree": 0}, "on_each_pair's_order": {"agree": 3, "disagree": 0}, "mean_difference": -0.08, "mean_absolute_difference_as_percent_of_the_mean_size": 0.7, "mean_absolute_difference_in_changes_between_members_as_percent_of_their_mean_size": 1.8}, "CCSD(T) against ωB97M-V": {"on_each_member's_sign": {"agree": 3, "disagree": 0}, "on_each_pair's_order": {"agree": 3, "disagree": 0}, "mean_difference": 0.06, "mean_absolute_difference_as_percent_of_the_mean_size": 0.6, "mean_absolute_difference_in_changes_between_members_as_percent_of_their_mean_size": 0.9}}}, {"quantity": "the threshold at 0 K of dissociative attachment, with the electron on what remains, in eV", "methods_and_checks": ["A threshold is the least energy that an electron has to bring for the parts at rest, with no barrier or resonance calculated, and a negative one means that the step gives out energy. Single points in PySCF, in a triple-zeta basis with diffuse functions (quadruple zeta for CCSD(T)), on ωB97X-D3(BJ) structures, with a shared spin–orbit shift and, unless the value is vertical, zero-point energy. A member may never have been made. Each ion has the lowest form that any start reached. Other isomers weren't searched for, and may lie lower. Thresholds of attachment aren't checked against measurements."], "members": [{"member": "e⁻ + AlH2(SMe) → AlH(SMe)⁻ + H (X = H)", "ωB97M-V": 2.05, "PBE0-D3(BJ)": 1.92, "r²SCAN-D4": 2.03, "B2GP-PLYP-D3(BJ)": 2.07, "CCSD(T)": 2.01}, {"member": "e⁻ + AlMe2(SMe) → AlMe(SMe)⁻ + CH3 (X = Me)", "ωB97M-V": 2.13, "PBE0-D3(BJ)": 2.05, "r²SCAN-D4": 1.99, "B2GP-PLYP-D3(BJ)": 2.08, "CCSD(T)": 2.03}, {"member": "e⁻ + AlCl2(SMe) → AlCl(SMe)⁻ + Cl (X = Cl)", "ωB97M-V": 2.9, "PBE0-D3(BJ)": 2.89, "r²SCAN-D4": 3.05, "B2GP-PLYP-D3(BJ)": 2.93, "CCSD(T)": 2.89}], "agreement": {"margin": 0.05, "all methods": {"on_each_member's_sign": {"agree": 3, "disagree": 0}, "on_each_pair's_order": {"agree": 2, "disagree": 0, "too_close_to_tell": 1}}, "PBE0-D3(BJ) against ωB97M-V": {"on_each_member's_sign": {"agree": 3, "disagree": 0}, "on_each_pair's_order": {"agree": 3, "disagree": 0}, "mean_difference": -0.0733, "mean_absolute_difference_as_percent_of_the_mean_size": 3.1, "mean_absolute_difference_in_changes_between_members_as_percent_of_their_mean_size": 14.1}, "r²SCAN-D4 against ωB97M-V": {"on_each_member's_sign": {"agree": 3, "disagree": 0}, "on_each_pair's_order": {"agree": 2, "disagree": 0, "too_close_to_tell": 1}, "mean_difference": -0.00333, "mean_absolute_difference_as_percent_of_the_mean_size": 4.4, "mean_absolute_difference_in_changes_between_members_as_percent_of_their_mean_size": 34.1}, "B2GP-PLYP-D3(BJ) against ωB97M-V": {"on_each_member's_sign": {"agree": 3, "disagree": 0}, "on_each_pair's_order": {"agree": 2, "disagree": 0, "too_close_to_tell": 1}, "mean_difference": 0.0, "mean_absolute_difference_as_percent_of_the_mean_size": 1.4, "mean_absolute_difference_in_changes_between_members_as_percent_of_their_mean_size": 9.4}, "CCSD(T) against ωB97M-V": {"on_each_member's_sign": {"agree": 3, "disagree": 0}, "on_each_pair's_order": {"agree": 2, "disagree": 0, "too_close_to_tell": 1}, "mean_difference": -0.05, "mean_absolute_difference_as_percent_of_the_mean_size": 2.1, "mean_absolute_difference_in_changes_between_members_as_percent_of_their_mean_size": 10.6}}}]}